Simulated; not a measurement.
{"property": "capture of carriers at a defect's level", "host": "α-Al₂O₃", "formula": "Al2O3", "space_group": "R-3c", "defect": "C on a site of Al next to an interstitial O", "symbol": "C_Al–O_i", "level": "(+3/+2)", "series": ["Capture at the levels of C_Al–O_i in α-Al₂O₃", "Capture at the (+3/+2) level of C_Al in α-Al₂O₃, alone and with a neighbouring defect", "Capture at the (+3/+2) level of O_i in α-Al₂O₃, alone and with a neighbouring defect"], "method": "Every value is calculated by DFT, and not measured, in our plane-wave PAW DFT code. Each is under its method's name: the screened hybrid HSE06; DD-r²SCAN, which is r²SCAN with a share of 1/ε∞ = 0.322 of unscreened exact exchange; the middle-range hybrid HISS; or plain r²SCAN, whose gap is too narrow. The cell has 190 sites, on r²SCAN's lattice, with one mean-value k-point and smooth cutoffs centred on 510 eV (HSE06 and HISS) and 540 eV (DD-r²SCAN and r²SCAN). Each charge's start came from a search of many sites, shapes and spins in r²SCAN and HSE06, on an earlier build. HSE06 relaxed those starts. To find two states that a downhill path joins, one charge's structure is then given the other charge and relaxed. Each method relaxed both states at those spins, and followed each along the line through the minima, with closed shells kept unpolarised. Lower electronic states were searched for at both minima's structures, and not at the other points. The points take a looser SCF tolerance than the default, which moved a test's energy by under 0.2 meV. Where the carrier leaves its orbital on the defect, the difference of the two curves is extended as a straight line. Levels have Kumagai and Oba's correction (Phys. Rev. B 89, 195205), and count from that method's own band edges. The ions beyond the cell are added, as a second vibration that a point charge displaces, to the relaxation energies, Huang–Rhys factors, light, barriers and cross-sections. Cross-sections follow Alkauskas, Yan and Van de Walle (Phys. Rev. B 90, 075202), on each method's anharmonic curves. All take HSE06's electron–phonon coupling with the bands within 26 meV of the edge, uncorrected for the cell's charge, and a point charge's Sommerfeld factor at HSE06's harmonic mean mass. That analysis is by our own code. There is no spin–orbit coupling, dispersion term, vibrational entropy or narrowing of the gap by vibrations.", "lab_check": {"result": "This kind missed most of the marks that were set before it was compared with measurements. Only its levels passed. The figures are HSE06's, mostly for Si, Ge and GaN, and no gate oxide or silicon nitride was checked.", "levels": "Passed in HSE06 and DD-r²SCAN, and missed in the other two. 55 of 57 were found, and missed by 0.13 eV on average (10% of the gap), and by up to 0.67. DD-r²SCAN's missed by 0.13, HISS's by 0.18 and r²SCAN's by 0.28. Differences within a host missed by 0.14 eV, which is 90% of their mean size, though those over 0.2 eV had the right sign in 93% of pairs. The only three in oxides (Ga₂O₃ and ZnO) were all about 0.4 eV too shallow (34 to 71% of their depth). HSE06's gaps of GaN and AlN are 8% too narrow, and the other hybrids' 5 to 16% too wide. Oxides' gaps may be further off.", "relaxation_energies": "Missed. 20 were too large by 0.17 eV on average (53% of the measured mean), as an offset and not a factor, and the other hybrids' were larger still. In GaN about 0.07 eV of that comes from how the measured ones are defined. Changes within a host were good to 28%, and those over 0.1 eV had the right sign in 96% of pairs. Ten phonon energies were 37% too low, largely as they leave out the ions beyond the cell.", "light": "Missed. All 16 energies were too low, by 0.45 eV on average (17%; DD-r²SCAN's missed by 12% and HISS's by 11%) and by up to 1.3 in ZnO, though changes over 0.2 eV within a host all had the right sign. Ten widths in GaN were within 11% on average, but their order was unreliable.", "cross_sections": "Missed badly. 30 of 44 got a value. The 16 that release under three times their relaxation energy were off by a median factor of 10, and by up to 10⁵. The other 14 were off by a median factor of about 6,000, and by up to 10¹⁰ or more, nearly all too low, as were all 7 at attractive centres.", "barriers": "Missed. The cross-sections' own had a value for only 11, which missed by 0.02 eV on average, or as much as their size. Of the 16 classical barriers on the curves, 8 were under 0.1 eV, and the rest were 0.12 to 2.3 eV. So a high barrier or a small cross-section here doesn't show that the real capture is slow."}, "known_error": "A random sample, of 69 levels of 25 defects, was repeated in HSE06 in a cell about twice as large, at one k-point. In gaps over 2 eV the levels moved by 0.3% of the gap on average, the relaxation energies by 1.5% of their mean and the barriers by 5% of theirs. In narrower gaps those were 1.3%, 7% and 27%, the last mostly in a few cases. Cross-sections typically moved under twofold, but at worst by over 10⁵ (in Ge). By the later, fuller set of those repeats, about one in nine distances between the minima, and one in seven Huang–Rhys factors, moved by 10% or more. Searching 26 crossings in all coordinates changed their barriers by about 20% of their mean, and lowered 5 by over 0.1 eV. In a small cell, VASP's HSE06 repeated 172 sums of the two relaxation energies to 0.3% of their mean in the wider gaps, and to 0.5% in the narrower. In one more it ended in another electronic state, and was 55% higher. A barrier that rests on an extended curve is rough. Searching 61 defects again, with three times the random moves, found a lower state at 7 of their 183 stable charges (4%).", "definitions": "Q is the mass-weighted distance along the straight line from the higher charge's minimum (x = 0) to the lower's (x = 1). A charge's relaxation energy is its energy at the other's structure above its own minimum. Its phonon energy is from the cell's curvature along Q about that minimum, and its Huang–Rhys factor counts the phonons in its relaxation. A barrier on the curves is the least classical energy at which the two states meet, with the carrier at its band's edge. Tunnelling or a crossing off the line can make a real activation energy far lower, and a repulsive centre's field adds to it. Marcus's is (released − λ)²/4λ, for the mean relaxation energy λ, where the two are within twofold. A capture is inverted if it releases more than the final charge's relaxation energy. Light's energies are vertical ones, between the level and that band's edge. They're given where they lie in the gap and both charges keep the carrier on the defect, and don't show that it glows. A width is at half height, for a Gaussian. It takes one vibration along the line for all those in the cell, and so is narrower than they would give wherever soft and stiff ones both take part. A cross-section is for direct capture by many phonons alone, into one final structure, and is the coefficient over √(3kT/m), with the density-of-states mass. It leaves out capture through excited or hydrogen-like states, other vibrations, Auger capture and light, so a real one can be far larger. The carrier is taken to be in its band, though many oxides trap holes by themselves. A host's atom between the sites, with an empty site beside it, has sometimes just swung aside by about 1 Å, with its bonds whole. A small v is a vacancy.", "notes_with_values_in_HSE06_unless_they_name_another_method": ["Some of these results are doubtful; see the notes after them."], "band_gap_eV": {"HSE06": 8.11, "DD-r²SCAN": 10.15, "HISS": 9.45, "r²SCAN": 7.15}, "level_above_valence_band_eV": {"HSE06": 0.53, "DD-r²SCAN": 1.54, "HISS": 0.99, "r²SCAN": -0.11}, "distance_between_the_minima_u½Å": {"HSE06": 2.39, "DD-r²SCAN": 2.34, "HISS": 2.35, "r²SCAN": 2.35}, "longest_move_of_an_atom_Å": {"HSE06": 0.42, "DD-r²SCAN": 0.36, "HISS": 0.36, "r²SCAN": 0.44}, "part_of_each_relaxation_energy_from_ions_beyond_the_cell_eV": 0.39, "states": [{"charge": 3, "net_spin_μB": 2, "structure_in_HSE06": "One O lies 0.65 Å from a 6-fold site of Al, with 1 O at 1.38 Å and 1 C at 1.42 Å. One C lies 0.85 Å from a 6-fold site of Al, with 4 O at 1.34 to 1.42 Å. Those two atoms are 1.42 Å apart.", "relaxation_is_a_rough_one_from_an_extended_curve_in": "HSE06 and r²SCAN", "relaxation_energy_eV": {"HSE06": 1.46, "DD-r²SCAN": 1.71, "HISS": 1.69, "r²SCAN": 0.91}, "phonon_energy_meV": {"HSE06": 45, "DD-r²SCAN": 48, "HISS": 48, "r²SCAN": 40}, "Huang_Rhys_factor": {"HSE06": 28.0, "DD-r²SCAN": 31.0, "HISS": 31.0, "r²SCAN": 16.0}}, {"charge": 2, "net_spin_μB": 1, "structure_in_HSE06": "One O lies 0.77 Å from a 6-fold site of Al, with 1 O at 1.40 Å and 1 C at 1.41 Å. One C lies 0.84 Å from a 6-fold site of Al, with 4 O at 1.37 to 1.41 Å. Those two atoms are 1.41 Å apart. Of the host's other atoms, these have drawn apart: Al–O from 1.86 to 2.44 Å.", "relaxation_energy_eV": {"HSE06": 1.64, "DD-r²SCAN": 1.94, "HISS": 1.95, "r²SCAN": 1.27}, "phonon_energy_meV": {"HSE06": 47, "DD-r²SCAN": 51, "HISS": 51, "r²SCAN": 46}, "Huang_Rhys_factor": {"HSE06": 30.0, "DD-r²SCAN": 34.0, "HISS": 34.0, "r²SCAN": 23.0}}], "electron_capture": {"reaction": "C_Al–O_i(+3) + e⁻ → C_Al–O_i(+2)", "centre": "attractive", "energy_released_eV": {"HSE06": 7.59, "DD-r²SCAN": 8.61, "HISS": 8.45, "r²SCAN": 7.26}, "barrier_rests_on_an_extended_curve_in": "DD-r²SCAN, HISS and r²SCAN", "barrier_on_the_curves_eV": {"HSE06": "not found, as the level stops moving", "DD-r²SCAN": "over 2.5", "HISS": "over 2.5", "r²SCAN": "over 2.5"}, "Marcus's_barrier_eV": {"HSE06": "over 2.5", "DD-r²SCAN": "over 2.5", "HISS": "over 2.5", "r²SCAN": "over 2.5"}, "emitted_light_eV": {"HSE06": 5.94, "DD-r²SCAN": 6.66, "HISS": 6.5, "r²SCAN": 5.99}, "its_width_at_0_K_eV": {"HSE06": 0.61, "DD-r²SCAN": 0.8, "HISS": 0.8, "r²SCAN": 0.55}, "doubts_on_the_cross_section": "An attractive centre often captures much faster through its hydrogen-like states.", "direct_multiphonon_cross_section_at_300_K_cm²": {"DD-r²SCAN": "under 1e-24", "HISS": "under 1e-24", "r²SCAN": "under 1e-24"}, "in_HSE06": {"coupling_eV_per_u½Å": 0.023, "coupling_taken_at": "C_Al–O_i(+3)", "Sommerfeld_factor_at_300_K": 30.0}}, "hole_capture": {"reaction": "C_Al–O_i(+2) + h⁺ → C_Al–O_i(+3)", "centre": "repulsive", "energy_released_eV": {"HSE06": 0.53, "DD-r²SCAN": 1.54, "HISS": 0.99, "r²SCAN": -0.11}, "barrier_rests_on_an_extended_curve_in": "r²SCAN", "barrier_on_the_curves_eV": {"DD-r²SCAN": 0.01, "HISS": 0.09}, "Marcus's_barrier_eV": {"HSE06": 0.17, "DD-r²SCAN": 0.01, "HISS": 0.09, "r²SCAN": 0.33}, "absorbed_light_that_frees_the_carrier_eV": {"HSE06": 2.17, "DD-r²SCAN": 3.49, "HISS": 2.95, "r²SCAN": 1.16}, "doubts_on_the_cross_section": "A point charge overstates the repulsion of so heavy or weakly screened a carrier.", "direct_multiphonon_cross_section_at_300_K_cm²": {"HSE06": 2.8e-23, "DD-r²SCAN": 8.1e-21, "HISS": 5.6e-22, "r²SCAN": "under 1e-24"}, "its_range_among_the_hybrids_in_decades": 2.5, "in_HSE06": {"coupling_eV_per_u½Å": 0.011, "coupling_taken_at": "C_Al–O_i(+3)", "Sommerfeld_factor_at_300_K": 5.9e-06, "coefficient_at_300_K_cm³_per_s": 2.2e-16, "cross_section_cm²": {"150 K": "under 1e-24", "450 K": 5e-22}, "its_activation_energy_near_300_K_eV": 0.2}}, "agreement_between_methods": {"the_level_lies": {"in the gap's lower half": "HSE06, DD-r²SCAN and HISS", "outside the gap": "r²SCAN"}, "the_lower_barrier_on_the_curves_is": {"the hole's": "DD-r²SCAN, HISS and r²SCAN"}, "the_electron's_capture_is": {"inverted": "HSE06, DD-r²SCAN, HISS and r²SCAN"}, "the_hole's_capture_is": {"not inverted": "HSE06, DD-r²SCAN, HISS and r²SCAN"}, "range_of_λ_among_the_hybrids_as_percent_of_its_mean": 16}, "atoms_in_HSE06": {"orbital_that_takes_the_carrier": "By Löwdin's projections at x = 0.5 and one k-point, which can make like atoms differ, it has 55% on O7 (mostly p), 18% on O1 (mostly p) and 10% on O9 (mostly p), and 2% on the half of the atoms that is furthest from the defect.", "bonds_and_near_distances_that_change_most_Å_from_+3_to_+2": ["O1–O7 2.15 → 2.52", "O7–Al2 2.006 → 1.844", "O8–Al3 1.944 → 2.099", "O7–Al3 1.907 → 1.792", "Al4–O7 1.877 → 1.787", "O2–Al5 2.374 → 2.303", "O2–Al1 2.025 → 1.955"], "columns": "atom | place at x = 0, in Å from the defect's middle | move to x = 1, in Å | moments at x = 0 and 1, in μB | Bader charges likewise", "nearest_atoms": ["C1 | 0.63 -0.04 -0.33 | 0.03 -0.01 0.09 | 0.01 0.00 | 2.19 2.15", "O1 | -0.63 0.04 0.33 | 0.22 0.01 0.35 | 0.25 0.09 | -0.46 -0.53", "O2 | 1.59 -0.14 0.61 | 0.14 -0.03 0.00 | 0.01 0.01 | -1.44 -1.44", "O3 | 0.66 -1.16 -1.11 | 0.01 -0.01 0.08 | 0.01 0.00 | -1.40 -1.39", "O4 | -0.93 1.31 0.77 | -0.01 0.02 0.03 | 0.05 0.03 | -0.82 -0.87", "O5 | 0.68 1.04 -1.20 | 0.00 -0.01 0.08 | 0.00 0.00 | -1.43 -1.43", "O6 | -1.21 -1.89 0.88 | 0.00 0.02 -0.03 | 0.70 0.70 | -1.05 -1.06", "O7 | -1.71 -0.29 -1.51 | 0.05 0.05 0.01 | 0.63 0.00 | -1.13 -1.69", "Al1 | 2.42 -1.65 -0.45 | 0.01 0.00 0.00 | 0.00 0.00 | 2.59 2.59", "Al2 | -0.15 -0.23 -2.77 | -0.09 -0.01 0.10 | 0.01 0.00 | 2.58 2.58", "Al3 | -2.57 -1.64 -0.47 | 0.09 0.11 -0.08 | 0.01 0.01 | 2.60 2.59", "Al4 | -2.56 1.24 -2.20 | 0.04 -0.07 0.02 | 0.01 0.00 | 2.59 2.59", "Al5 | 2.31 -1.68 2.27 | 0.01 0.01 -0.02 | 0.00 0.00 | 2.58 2.58", "O8 | -3.24 -2.89 0.85 | 0.00 0.01 0.00 | 0.09 0.08 | -1.65 -1.66", "O9 | -3.21 -0.11 -3.46 | -0.05 0.01 -0.07 | 0.08 0.00 | -1.66 -1.72"]}, "curves_in_HSE06": {"columns": "x | Q in u½Å | the cell's energy in eV above its own minimum, of C_Al–O_i(+3) | of C_Al–O_i(+2). Brackets mark a point that the curve leaves out, as one charge's electrons are changing their state there or before it, and a dash one that wasn't obtained.", "points": ["-1.23 | -2.95 | 2.549 | –", "-0.92 | -2.20 | 1.406 | –", "-0.63 | -1.50 | 0.622 | (2.369)", "-0.34 | -0.81 | 0.172 | 1.794", "0.00 | 0.00 | 0.000 | 1.249", "0.25 | 0.60 | 0.079 | 0.775", "0.50 | 1.20 | 0.292 | 0.356", "0.75 | 1.80 | 0.611 | 0.092", "1.00 | 2.39 | (1.005) | 0.000", "1.31 | 3.14 | (1.443) | 0.158", "1.60 | 3.83 | – | 0.620", "1.88 | 4.51 | – | 1.419", "2.17 | 5.20 | – | 2.616"]}, "host_crystal": {"primitive_cell_Å": ["-4.7596 0.0000 0.0000", "2.3798 -4.1219 0.0000", "-2.3798 1.3740 4.3321"], "supercell_matrix": [[-2, -3, -1], [0, 2, -1], [3, 0, -1]], "nearest_image_Å": 12.7, "means_over_directions_in_r²SCAN": {"optical_permittivity": 3.1, "static_permittivity": 10.1, "mean_longitudinal_optical_phonon_meV": 108}, "masses_of_one_band_and_valley_in_HSE06": {"electron": {"density_of_states": 0.38, "harmonic_mean": 0.38}, "hole": {"density_of_states": 2.1, "harmonic_mean": 0.9}}}, "notes_on_the_results": {"notes_with_values_in_HSE06_unless_they_name_another_method": ["The search for starts, in HSE06 or r²SCAN, met a state well under its own lowest C_Al–O_i(+3), at this charge or another, in which the host had rearranged further or another defect had formed. That state wasn't taken as a start.", "In HSE06 the level stops moving along the line before it reaches the conduction band. An excited state, which an extended curve may follow, or other motions could still take it there, so this doesn't show that electrons are captured slowly.", "In HSE06 the carrier moves to other atoms on the way to the conduction band, and the curves follow it. Its first orbital might still reach the band.", "In r²SCAN the level lies outside the gap, so one of the two charges would give up its carrier to a band.", "In r²SCAN the carrier changes its orbital on the defect between the minima. The curves keep to one orbital, so barriers beyond that change are less sure."]}, "run_times": ["HSE06 relaxation and search for lower electronic states in our DFT code, 3 runs (191 atoms): 24 to 43 s each on one H100.", "HSE06 in our DFT code: both charges' relaxations, the points of both curves, and the searches for lower electronic states (191 atoms): 170 s on one H100.", "HSE06 relaxation of the perfect supercell, and band edges in the primitive cell, in our DFT code (190 atoms): 22 s on one H200.", "HSE06 electron–phonon couplings with the band edges in our DFT code (191 atoms): 131 s on one H100.", "DD-r²SCAN in our DFT code: both charges' relaxations, the points of both curves, and the searches for lower electronic states (191 atoms): 249 s on one H100.", "DD-r²SCAN relaxation of the perfect supercell, and band edges in the primitive cell, in our DFT code (190 atoms): 14 s on one H200.", "HISS in our DFT code: both charges' relaxations, the points of both curves, and the searches for lower electronic states (191 atoms): 219 s on one H100.", "HISS relaxation of the perfect supercell, and band edges in the primitive cell, in our DFT code (190 atoms): 28 s on one H200.", "r²SCAN in our DFT code: both charges' relaxations, the points of both curves, and the searches for lower electronic states (191 atoms): 980 s on 32 vCPUs (AMD EPYC 9755).", "r²SCAN relaxation of the perfect supercell, and band edges in the primitive cell, in our DFT code (190 atoms): 12 s on 32 vCPUs (AMD EPYC)."]}